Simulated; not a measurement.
{"formula": "Rb6MgS4", "space_group": "P6_3mc", "property": "relaxed structure and formation energy", "method": {"name": "r²SCAN+rVV10", "program": "dft"}, "notes": ["A learned potential took the relaxation's first steps, and DFT finished it. No distortion of lower symmetry was looked for, except any that an order of spins or orbitals brings, so the crystal may be unstable against one.", "The hull is built from a list of measured and predicted phases of these elements, in the same method. Most of those were relaxed by a learned potential and then loosely by DFT, which in a few left the potential's cell as it was.", "A label such as Rb1 counts that element's sites, in the structure's order.", "The formation energy is relative to bcc Rb, hcp Mg and orthorhombic S₈.", "Our list of phases has no other structure of this formula, so none was compared.", "The gap in r²SCAN+rVV10 is typically 20 to 30% too narrow, by our tests."], "values": {"formation_energy_eV_per_atom": -1.383, "energy_above_hull_meV_per_atom": 0, "cohesive_energy_eV_per_atom": 3.12, "band_gap_eV": 2.24, "gap_is_direct": true, "least_direct_gap_eV": 2.24, "density_g_per_cm3": 3.07, "volume_Å3_per_atom": 32.71, "magnetic_order": "none", "dimensions_of_bonding": 3, "is_polar": true, "nearest_neighbours_Å": {"Mg–S": 2.5, "Rb–S": 3.26}, "neighbours": {"Rb1": "4 S (1 at 3.26, 2 at 3.28 and 1 at 3.32 Å) [RbS₄, with angles of 76, 104, 109 and 138°]", "Rb2": "6 S at 3.33 to 3.82 Å, 1 Mg at 3.59 Å and 2 Rb at 3.70 Å [RbS₆ octahedron, uneven bonds, angles 67 to 102°]", "Mg": "4 S (1 at 2.50 and 3 at 2.51 Å) [MgS₄ tetrahedron]", "S1": "1 Mg at 2.50 Å and 9 Rb (3 at 3.32, 3 at 3.39 and 3 at 3.82 Å)", "S2": "1 Mg at 2.51 Å and 7 Rb at 3.26 to 3.50 Å"}, "lowest_mixture_of_other_formulas": [{"formula": "Rb2S", "space_group": "Fm-3m", "share_of_atoms": 0.545, "formation_energy_eV_per_atom": -1.227, "structure_is_from": "the Materials Project"}, {"formula": "Rb2MgS2", "space_group": "Ibam", "share_of_atoms": 0.455, "formation_energy_eV_per_atom": -1.518, "structure_is_from": "OQMD"}], "energy_above_that_mixture_meV_per_atom": -24}, "structure": {"cell": {"a": 10.242, "c": 7.921}, "sites": [["Rb", "6c", 0.1465, 0.8535, 0], ["Rb", "6c", 0.4709, 0.5291, 0.3157], ["Mg", "2b", "1/3", "2/3", 0.7029], ["S", "2b", "1/3", "2/3", 0.0181], ["S", "6c", 0.1989, 0.8011, 0.6056]], "relaxed_in": "r²SCAN+rVV10", "before_relaxation": {"source": "a calculated one from the Alexandria database", "space_group": "P6_3mc", "cell": {"a": 10.36, "c": 8.121}, "sites": [["Rb", "6c", 0.1465, 0.8535, 0], ["Rb", "6c", 0.4689, 0.5311, 0.3233], ["Mg", "2b", "1/3", "2/3", 0.7107], ["S", "2b", "1/3", "2/3", 0.0223], ["S", "6c", 0.199, 0.801, 0.6135]]}}, "notes_on_the_results": {"notes": ["The relaxed crystal is itself among the listed phases, one from Alexandria.", "No moments survive from a start with parallel spins.", "The band gap is direct, at Γ."], "on_the_method": {"known_error": "On compounds with a large volume per atom in our tests, it missed measured formation enthalpies by 0.06 eV per atom and volumes by 1.7% on average. Its competing phases and elements may have used any of our builds. Put on one zero, their energies agreed within 0.13 meV per atom in nine of ten, but about one magnetic run in fifty ended in another state."}}, "run_times": {"relaxation_and_ground_state": ["The learned potential PET-MAD, first guess at the structure, which DFT may not use (22 atoms): 14 s on 4 vCPUs (AMD EPYC).", "r²SCAN+rVV10 single point, 2 runs (22 atoms): 12 s (80 k-points) and 14 s (3×3×3 k-mesh, spin-polarised) on 16 vCPUs (AMD EPYC).", "r²SCAN+rVV10 relaxation (22 atoms, 3×3×3 k-mesh, 5 steps): 12 s on 16 vCPUs (AMD EPYC).", "r²SCAN+rVV10 single point with band energies (22 atoms, 3×3×3 k-mesh, bands at 24 k-points): 9 s on 16 vCPUs (AMD EPYC).", "r²SCAN+rVV10 single point with band energies (22 atoms, 3×3×3 k-mesh, bands at 3 k-points): 21 s on 4 vCPUs (AMD EPYC).", "Together these used 15 vCPU-minutes."]}}